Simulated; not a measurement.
{"formula": "YSc3O6", "space_group": "Ia-3", "property": "point defect", "of": {"defect": "Zr on Y's site"}, "method": {"name": "HSE06 supercell at one k-point, with the atoms relaxed from where r²SCAN left them after a search in PBEsol, and corrected for its size, with r²SCAN's changes of energy in a larger supercell of 160 atoms", "program": "VASP 6.6.1, with our DFT code for the band gap and the permittivities, and pydefect 0.10.1 for the correction", "known_error": "Twenty donors' levels were 0.13 eV from measured ones on average, but the eight deeper than 0.1 eV were 0.3 off and the worst 1.2; those tests had no larger supercell and no relaxation in the hybrid."}, "notes": ["Charges from +1 to −1 were calculated, in a supercell of 80 atoms whose images lie 10.0 Å apart. There, at one mean-value k-point, away from Γ, VASP relaxed eleven defect structures with PBEsol, and then, with r²SCAN, the best at each charge that the defect held. A relaxation stops, often at its first step in the second functional, once it is predicted to gain under 4 meV more in the first or 8 meV in the second, and that gain is counted. One that runs out of steps may have up to 50 meV left. The size correction (after Kumagai and Oba) uses a static permittivity of 17.1.", "Where Zr has a partly filled d or f shell, its levels are less sure, since its starting structures and spins come from semilocal functionals, and a hybrid too can misplace such a shell.", "Only the nearest neighbours are listed, so longer bonds may be left out.", "The remaining notes are on the crystal's structure and ground state.", "The gap in r²SCAN is typically 20 to 30% too narrow, by our tests."], "caution": "Some of these results are doubtful; see the notes after them.", "values": {"host_band_gap_eV": 5.43, "stable_charges": [1, 0, -1], "transition_levels": [{"charges": "+1/0", "above_valence_band_eV": 5.06, "below_conduction_band_eV": 0.37}, {"charges": "0/-1", "above_valence_band_eV": 5.16, "below_conduction_band_eV": 0.27}], "capture_of_a_carrier": {"charge_before": 0, "captures": "hole", "zero_phonon_line_eV": 5.06, "relaxation_energy_eV": 1.01, "mean_phonon_energy_meV": 70, "huang_rhys_factor": 14.4, "classical_barrier_to_nonradiative_capture_eV": 4.09, "emission_peak_if_radiative_eV": 4.06, "emission_width_at_300_K_eV": 0.67}}, "structure": {"cell": {"a": 10.032}, "sites": [["Y", "8a", 0, 0, 0], ["Sc", "24d", 0.2804, 0, 0.25], ["O", "48e", 0.1022, 0.1484, 0.6318]], "relaxed_in": "r²SCAN", "starting_structure": "an ordered model of a disordered alloy, made by putting other elements into a structure from the Materials Project or the Crystallography Open Database and relaxing it with the learned potential PET-OMat"}, "ground_state": {"method": "r²SCAN", "program": "our DFT code", "energy_above_hull_meV_per_atom": 33, "magnetic_order": "none"}, "notes_on_the_results": {"notes": ["VASP then relaxed the perfect cell and three of the defect's structures in HSE06, on the same lattice. The perfect cell's atoms moved by up to 0.01 Å, which gained 0.01 eV, and the defect's structures were given the same moves beforehand. The valence-band top is the perfect cell's highest level, moved by r²SCAN's step from its k-point to the true top. The gap of 5.43 eV is HSE06's by our DFT code on r²SCAN's structure, plus the 0.02 eV by which relaxing widened it at the cell's k-point.", "With r²SCAN, VASP also relaxed the states that are stable or nearly so in a larger supercell, of 160 atoms whose images lie 14.2 Å apart, and corrected them likewise. That changed their energies by +0.02 eV at +1, −0.01 eV at 0 and +0.04 eV at −1. HSE06 wasn't run in that cell, and its energies at those charges are given the same changes.", "As the Fermi level rises through the gap, the defect's charge goes from +1 to 0, then −1. (+1/0) lies 5.06 eV above the valence-band top and 0.37 eV below the conduction-band bottom. (0/−1) lies 5.16 eV above the valence-band top and 0.27 eV below the conduction-band bottom.", "Counting from the valence-band top, the study from r²SCAN's energies, in HSE06's gap of 5.41 eV on r²SCAN's structure, has (+1/0) at 4.83 eV; (0/−1) unsettled at 5.09 eV. That study's energy at a charge of 0 isn't plain r²SCAN's, whose self-interaction tends to spread a carrier. The trapped electron's energy is taken from its orbital, as calculated in the same structure without that carrier.", "At a charge of +1, it has 6 O at 2.10 Å, where Y had 6 O at 2.24 Å. At a charge of 0, with one unpaired electron and 74% of the atoms' spin on one Zr, it has 6 O at 2.18 Å, where Y had 6 O at 2.24 Å. At a charge of −1, it has 6 O at 2.10 to 2.26 Å, where Y had 6 O at 2.24 Å, and lies 0.3 Å off the site.", "The defect's own relaxation in HSE06 gained 0.00 eV at +1, 0.00 eV at 0 and 0.01 eV at −1. With self-interaction taken out, the study in r²SCAN traps an electron 0.58 eV from the conduction-band bottom, at a charge of 0. Methods can differ by half an eV or more on such a carrier, even on one structure.", "At a charge of 0 the defect can capture a hole from the valence-band top, which frees 5.06 eV. The atoms then move, by 1.5 amu^½ Å in mass-weighted distance, and give 1.01 eV to phonons, so the emission peaks at 4.06 eV. Of that relaxation, 0.37 eV is the correction for the cell's size, mostly for the ions' polarisation beyond it. The motion and its forces are only those within the cell. By the forces that set off that motion, the phonons' mean energy is 70 meV, and so the Huang–Rhys factor is 14. That makes the band 0.62 eV wide at half its height in the cold, and 0.67 eV at 300 K. The two states' parabolas cross 4.1 eV up, which is the classical barrier to capture without light. Any error in HSE06's gap passes into these energies. Stiff modes rule the phonons' mean energy, so the Huang–Rhys factor is a lower bound. In our one test, HSE06 put the emission of C in GaN 0.6 eV too low.", "The charge 0 is stable by only 0.05 eV, which is within this method's error, so it may not be stable at all. HSE06 often makes so wide a gap too narrow, by a few tenths of an eV or, in the widest, by over 2 eV, so levels may lie further from one edge or both than is given, and one just inside the true gap may be missed."]}, "run_times": {"this_property": ["Our DFT code, r²SCAN single point (40 atoms, 3×3×3 k-mesh): 6 s on 16 vCPUs (AMD EPYC).", "Our DFT code, HSE06 single point with band energies (40 atoms, 3×3×3 k-mesh, bands at 4 k-points): 2.9 min on 16 vCPUs (AMD EPYC).", "Our DFT code, r²SCAN single point with band energies (40 atoms, 32 k-points, bands at 4 k-points): 40 s on 4 vCPUs (Intel Xeon Platinum 8259CL).", "Our DFT code, r²SCAN DFPT Γ-point phonons, permittivity and Born charges with their ground state (40 atoms, 3×3×3 k-mesh, further k-points of its own for the field's response): 1.7 min on 16 vCPUs (AMD EPYC).", "pydefect, finite-size charge corrections, 22 runs: 2 to 5 s each on 4 vCPUs (AMD EPYC), summing to 67 s.", "Its runs, timed or not, include those on the perfect crystal, and the semilocal search for the defect's structures."]}}